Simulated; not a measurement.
{"formula": "Zr2VPt", "space_group": "P4/mmm", "property": "magnetocrystalline anisotropy and orbital moments", "method": {"name": "r²SCAN with spin–orbit coupling, in the projected form, by second variation, summed by tetrahedra", "program": "dft", "known_error": "On 20 ferromagnetic metals in our tests, given their measured structures and orders, it had the measured easy direction for 16 and the anisotropy constant within a factor of two for 10, but another order can reverse its sign. r²SCAN has no unique form for spins that can tilt. On 60 random magnets with small cells, in the DFT code but with smearing, older PAW data and coarser k-meshes, the spin–orbit part in its multicollinear form, which we trust less, differed from the projected form's by a median of 21%, and had the other sign for 6. In the projected form, second variation came within 10% of self-consistent runs for 56 of the 58 of those that had both."}, "notes": ["With so heavy an element, second variation can be a third off a self-consistent result.", "The anisotropy is for 0 K, and includes the dipolar energy. We haven't tested the orbital moments against measurements.", "The remaining notes are on the crystal's structure and ground state.", "r²SCAN can give a metal moments that are too large, or that the real one lacks, and can choose the wrong order."], "caution": "The crystal's structure or ground state is in some doubt; see the notes after the results.", "structure": {"cell": {"a": 3.378, "c": 6.499}, "sites": [["Zr", "2g", 0, 0, 0.2493], ["V", "1c", 0.5, 0.5, 0], ["Pt", "1d", 0.5, 0.5, 0.5]], "relaxed_in": "r²SCAN", "starting_structure": "a calculated one from the Alexandria database"}, "values": {"anisotropy_constant_MJ_per_m3": -1.18, "anisotropy_energy_meV_per_magnetic_atom": -0.55, "easy_plane_at_right_angles_to": "c", "direction_is_clear_of_the_k_point_error": true, "orbital_moments_μB": {"spins along c": {"Zr": -0.001, "V": -0.04}, "spins along a": {"Zr": -0.01, "V": -0.045}}}, "ground_state": {"method": "r²SCAN", "program": "dft", "energy_above_hull_meV_per_atom": 72, "magnetic_order": "antiferromagnetic", "kind_of_order_is_decided_in_this_method": false}, "notes_on_the_results": {"notes": ["In the calculated order, spins are parallel out to 4.78 Å, and opposed in all of the V–V pairs at 6.50 Å and in none at 6.76 Å. The real crystal's pattern can be another.", "Spin–orbit coupling is added to the collinear state by second variation. In r²SCAN the spin moments within atomic spheres are Zr ±0.10, V ±1.89 μB.", "The spins lie in the plane at right angles to c. Along c they cost 0.55 meV per magnetic atom more, so K = −1.18 MJ/m³, to within about 0.15 from the k-points and how they are summed.", "In meV per magnetic atom, the energy along a less that along c is made of −0.366 from spin–orbit coupling in second variation with smearing, −0.142 from removing the smearing and −0.037 from the dipolar fields between the atoms (without a sample's shape). Half the change in each element's spin–orbit energy is Zr +0.107, V −0.057, Pt −0.377. That splits what two elements cause together equally between them, and would add up to the first part if second order were exact.", "Orbital moments are means over a site's atoms, projected on orthogonalised (Löwdin) atomic orbitals, in second variation, and positive where parallel to the atom's spin.", "The dipolar part is summed over the spin density of the run without spin–orbit coupling. It leaves out each atom's field on itself, taking an atom to be all the points that lie nearest to it.", "In its projected form, r²SCAN sees the spin density only along the direction that is being tested, so a tilt of the spins away from that direction has no exchange field.", "The finest k-mesh has 9,801 points. The directions' energies are summed on it by tetrahedra, which have no smearing but converge more slowly with the k-mesh. The density, the spin and orbital moments and the elements' shares have a Gaussian smearing of 0.1 eV. The PAW data and the cutoff, of 627 eV, are the defaults of the DFT code.", "The remaining notes are on the crystal's structure and ground state.", "The magnetic order is undecided, since the lowest states are too close to rank with confidence."]}, "run_times": {"this_property": ["r²SCAN single point (8 atoms, 363 k-points, spin-polarised): 56 s on 4 vCPUs (Intel Xeon).", "NumPy and SciPy, dipolar sum over the spin density: 13 s on 4 vCPUs (Intel Xeon).", "r²SCAN single point with force-theorem magnetic anisotropy, continued from the converged state, 2 runs (8 atoms, 363 k-points, spin-polarised): 12 min (2,904-point k-mesh for the non-self-consistent bands) and 28 min (9,801-point k-mesh for the non-self-consistent bands) on 4 vCPUs (Intel Xeon).", "Together these used 2.8 vCPU-hours."]}}